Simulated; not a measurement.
{"material": "amorphous Sb₃₁As₁₆Te₅₃", "family": "selector and phase-change alloys", "design": {"base": "Te", "second": "As", "second_percent": 16, "third": "Sb", "third_percent": 31, "fourth": null, "fourth_percent": 0}, "nominal_atomic_percent": {"As": 16.0, "Sb": 31.0, "Te": 53.0}, "method": "One cell of this glass, which learned potentials quenched from the melt and DFT then relaxed. One cell's values scatter about the glass's. The melts were cooled under a load, which was chosen to bring six trial glasses near their measured densities. So fast a quench leaves more disorder than a real glass has, and the composition may really crystallise or unmix. VASP then calculated the cells in r²SCAN+rVV10 at one k-point, without spin. A cell counts as relaxed if no force is over 0.15 eV/Å. A learned potential proposes how the ions follow a strain or a field, and directions in which it slides are pinned. That can leave one cell's modulus a fifth too high. The moduli are Voigt's averages, an upper bound. Neighbours are counted within 0.4 Å of the sum of their covalent radii but not across four-membered rings, and their means are over the atoms. The mean bond length averages each kind of bond's median. The formation energy is from the elements' crystals and molecules, whose runs had their own cutoff and k-meshes, with no correction. The electrons' responses are plain r²SCAN's. The spectrum is of independent electrons on a finer mesh, with the empty bands raised by HSE06's shift. Tauc's line is fitted where α is 100,000 to 400,000 per cm. The index is at 1550 nm, from that spectrum alone. The index leaves out the defects' absorption, below the Tauc gap or under 0.25 eV in r²SCAN. A nearly gapless cell's index can be a fifth from the others'.", "check_against_measurements": {"summary": "Against measurements on chalcogenide films and glasses, this method's mean error, and its root-mean-square error in a change, were: density 3% low and 4% (32 cases, and 1 with no value); Young's modulus 14% low and 20% (32 cases); index 7% high and 11% (18 cases); dielectric constant κ 4% high and 24% (8 cases, and 2 with no value); Tauc gap 22% low and 29% (27 cases). Over amorphous materials of all sorts, they were 1% high and 2% for 50 bond lengths, and 1% high and 13% for 53 coordination numbers. Between like materials the Tauc gap did no better than predicting no change. There were too few cases to judge dielectric constant κ. No formation energy or thermal conductivity was compared.", "properties": {"density": {"bar": "met", "least_change_taken_as_resolved": "10%"}, "Young's modulus": {"bar": "missed, with an error in a change of 20%, against a bar of 13% and 44% for predicting no change", "least_change_taken_as_resolved": "22%"}, "refractive index": {"bar": "missed, with an error in a change of 11%, against a bar of 3.5% and 22% for predicting no change", "least_change_taken_as_resolved": "13%"}, "mean bond length": {"bar": "missed, with an error in a change of 2.7% among films, against a bar of 2% and 22% for predicting no change", "least_change_taken_as_resolved": "4%"}, "mean coordination number": {"bar": "missed, with an error in a change of 13% (15% among films), against a bar of 10% and 69% for predicting no change", "least_change_taken_as_resolved": "17%"}}, "failed": {"Tauc gap, between like materials": "an error in a change of 29%, against a bar of 9% and 24% for predicting no change"}}, "atoms_in_the_cell": {"As": 16, "Sb": 32, "Te": 54}, "density_g_per_cm3": 5.76, "youngs_modulus_gpa": 20.734, "mean_coordination": 2.627, "mean_bond_length_angstrom": 2.808, "formation_energy_ev_per_atom": 0.047, "refractive_index": 4.971, "tauc_gap_ev": 0.491, "bulk_modulus_gpa": 18.117, "shear_modulus_gpa": 7.918, "hse06_gap_between_levels_at_gamma_ev": 0.27, "failures": ["It gave no response to a field. Its gap in r²SCAN is under 0.25 eV, which is too narrow for a finite field."], "structure_from_the_learned_potential": {"cubic_cell_side_angstrom": 14.86, "positions_angstrom": {"As": [[11.588, 9.707, 4.246], [2.75, 12.496, 6.537], [9.368, 14.245, 11.703], [1.554, 14.108, 8.028], [10.29, 7.679, 3.505], [6.816, 3.913, 0.836], [3.73, 14.584, 3.542], [10.832, 13.961, 4.708], [4.135, 6.361, 6.258], [2.141, 5.127, 5.459], [11.183, 10.285, 11.224], [6.784, 13.058, 6.05], [8.734, 1.972, 9.721], [6.761, 0.81, 8.526], [12.547, 9.694, 9.239], [3.253, 13.86, 0.521]], "Sb": [[8.835, 9.268, 10.25], [11.736, 2.563, 2.379], [9.124, 7.174, 12.82], [0.07, 12.398, 0.306], [2.416, 8.059, 8.173], [11.536, 0.69, 12.798], [6.541, 6.875, 9.393], [4.28, 9.732, 11.297], [10.802, 13.058, 9.807], [0.017, 12.025, 8.851], [0.961, 7.486, 13.648], [0.502, 0.638, 14.007], [14.038, 4.499, 11.78], [6.472, 13.263, 10.561], [4.593, 2.796, 11.92], [10.945, 5.752, 5.292], [8.407, 6.034, 1.516], [7.911, 9.448, 4.514], [3.463, 13.495, 12.676], [10.456, 8.394, 7.998], [11.638, 13.488, 2.173], [2.507, 10.784, 2.26], [6.14, 5.19, 4.904], [8.352, 2.929, 13.69], [12.966, 1.632, 8.791], [11.555, 9.966, 0.412], [3.427, 6.464, 1.73], [14.447, 7.024, 3.348], [14.477, 0.312, 6.49], [8.187, 14.017, 3.871], [5.914, 13.724, 0.627], [2.054, 1.896, 3.723]], "Te": [[10.422, 4.96, 14.204], [9.019, 3.862, 7.853], [8.25, 11.673, 8.885], [6.129, 7.268, 2.936], [1.374, 9.039, 10.652], [11.179, 2.971, 11.16], [12.041, 7.048, 1.675], [4.417, 1.509, 9.368], [9.163, 12.352, 13.483], [11.29, 1.621, 5.032], [2.785, 1.591, 0.509], [4.499, 5.106, 8.507], [8.648, 11.706, 2.371], [5.37, 9.405, 8.714], [13.442, 4.492, 4.347], [5.294, 11.228, 2.067], [10.984, 6.004, 9.605], [4.722, 14.759, 5.971], [1.068, 10.254, 6.788], [6.136, 0.729, 13.047], [13.033, 8.201, 5.842], [14.271, 9.789, 1.211], [3.966, 12.423, 9.492], [13.718, 2.872, 14.116], [7.25, 4.09, 11.365], [13.003, 12.742, 6.804], [13.62, 7.429, 9.888], [6.07, 1.027, 2.504], [3.299, 8.74, 14.638], [9.927, 0.592, 1.052], [1.203, 11.748, 12.68], [4.149, 3.71, 3.097], [2.014, 0.852, 11.581], [2.262, 2.68, 6.508], [0.713, 5.533, 0.98], [12.425, 12.364, 13.749], [1.476, 12.878, 4.183], [5.442, 7.223, 11.995], [5.598, 10.814, 5.493], [4.858, 4.949, 14.408], [2.571, 8.526, 3.985], [0.376, 3.192, 9.634], [13.831, 0.471, 2.225], [0.457, 6.178, 7.224], [8.125, 8.733, 0.008], [9.961, 10.81, 6.044], [7.985, 7.118, 6.397], [1.948, 5.356, 12.08], [7.199, 2.234, 6.32], [11.844, 8.336, 12.892], [9.192, 4.068, 3.579], [10.046, 0.198, 8.011], [6.482, 11.351, 12.708], [13.419, 14.461, 10.717]]}}, "structure_relaxed_by_dft": {"cubic_cell_side_angstrom": 15.118, "positions_angstrom": {"As": [[11.979, 9.825, 4.435], [2.464, 12.568, 6.535], [9.562, 14.506, 11.969], [1.54, 14.259, 8.156], [10.569, 8.018, 3.389], [6.93, 4.113, 0.912], [3.628, 14.844, 3.733], [10.884, 14.393, 4.531], [4.413, 6.465, 6.525], [2.398, 5.255, 5.743], [11.398, 10.567, 11.323], [6.809, 13.259, 6.167], [8.966, 1.784, 9.86], [6.846, 0.836, 8.542], [12.672, 9.954, 9.241], [3.322, 14.291, 0.653]], "Sb": [[9.001, 9.586, 10.471], [12.451, 2.934, 2.87], [9.339, 7.128, 12.878], [0.016, 12.485, 0.351], [2.403, 8.853, 7.507], [11.721, 0.66, 13.168], [6.667, 6.763, 9.868], [4.452, 9.988, 11.048], [11.052, 13.339, 10.073], [14.817, 12.396, 8.877], [0.538, 7.079, 14.492], [0.474, 0.724, 14.365], [14.037, 4.526, 11.897], [6.675, 13.478, 10.645], [4.754, 2.821, 12.218], [10.506, 6.154, 5.366], [8.385, 6.322, 1.507], [8.109, 9.755, 4.492], [3.467, 13.742, 13.057], [10.627, 8.42, 8.301], [11.874, 14.101, 2.022], [2.469, 10.445, 1.971], [6.341, 5.449, 4.926], [8.513, 3.077, 14.086], [13.269, 1.692, 8.795], [11.638, 10.338, 0.18], [3.534, 6.16, 1.91], [14.721, 6.644, 3.96], [14.872, 0.452, 6.633], [8.261, 14.028, 3.912], [5.981, 14.036, 0.553], [2.18, 2.02, 4.043]], "Te": [[10.56, 5.225, 14.582], [9.318, 3.841, 8.219], [8.466, 11.925, 8.973], [6.128, 7.558, 2.966], [1.643, 9.72, 10.132], [11.204, 2.889, 11.471], [12.536, 6.848, 2.095], [4.585, 1.454, 9.701], [9.222, 12.59, 13.692], [11.258, 1.737, 5.168], [2.724, 1.748, 0.61], [4.85, 4.959, 8.591], [8.793, 11.799, 2.351], [5.813, 9.264, 8.707], [13.871, 4.102, 5.037], [5.061, 11.22, 1.299], [11.665, 6.28, 10.001], [4.803, 14.987, 6.12], [0.443, 10.717, 6.485], [6.405, 0.817, 13.404], [13.302, 8.209, 6.044], [14.225, 9.975, 1.317], [4.253, 12.61, 9.577], [13.836, 2.909, 14.276], [7.378, 4.056, 11.653], [13.113, 13.311, 6.697], [14.093, 7.919, 10.132], [6.648, 0.817, 2.607], [3.001, 8.455, 14.983], [10.267, 0.906, 0.619], [1.447, 11.752, 13.165], [4.464, 3.546, 3.244], [1.998, 0.778, 11.938], [2.577, 2.82, 6.802], [0.814, 5.079, 1.404], [12.721, 12.564, 13.922], [1.59, 13.183, 4.163], [4.935, 7.21, 12.011], [5.721, 11.076, 5.278], [5.031, 5.148, 14.652], [2.647, 8.576, 4.039], [0.282, 3.304, 9.768], [14.138, 0.618, 2.501], [0.885, 6.429, 7.614], [7.771, 8.508, 14.745], [10.216, 10.907, 6.171], [8.071, 7.212, 6.545], [1.571, 5.622, 12.329], [7.437, 2.486, 6.559], [11.891, 8.539, 13.031], [9.253, 4.303, 3.642], [10.227, 0.101, 8.15], [6.735, 11.492, 12.74], [13.683, 14.716, 10.669]]}}, "run_times": ["melt and quench on a learned NEP in LAMMPS, and an anneal on PET-MAD-S 1.6, 6 runs (98 to 102 atoms): 1,042 to 1,368 s each on 4 vCPUs (AMD EPYC).", "r²SCAN+rVV10 relaxation in VASP, 6 runs (98 to 102 atoms): 749 to 1,853 s each on 16 vCPUs (AMD EPYC, Intel Xeon).", "r²SCAN response to a field in VASP, with no result, 3 runs: 125 to 5,120 s each on 16 vCPUs (AMD EPYC, Intel Xeon).", "r²SCAN+rVV10 elastic constants in VASP, 4 runs (98 to 102 atoms): 1,021 to 1,779 s each on 16 vCPUs (AMD EPYC).", "HSE06 levels in VASP, 4 runs (98 to 102 atoms): 179 to 278 s each on 16 vCPUs (AMD EPYC, Intel Xeon).", "r²SCAN optical spectrum in VASP, 4 runs (98 to 102 atoms): 513 to 777 s each on 16 vCPUs (AMD EPYC, Intel Xeon).", "r²SCAN response to a field in VASP (98 atoms): 5,618 s on 16 vCPUs (AMD EPYC).", "r²SCAN+rVV10 elastic constants in VASP, with no result, 2 runs: 1,196 to 1,338 s each on 16 vCPUs (AMD EPYC)."]}